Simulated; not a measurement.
{"formula": "RbMnF3", "space_group": "Pm-3m", "property": "relaxed structure and ground state", "method": {"name": "r²SCAN", "program": "dft", "in_general": "The crystal is relaxed with density functional theory in a plane-wave PAW code, using r²SCAN, a meta-GGA functional, with spin. DFT starts from a learned potential's guess (PET-MAD or PET-OMat) where that lies near the starting structure, and from the starting structure too where the guess goes far. A few collinear magnetic orders are tried wherever a moment survives, and the relaxation keeps the starting symmetry unless such an order lowers it. All this is at 0 K, for perfectly ordered crystals, without zero-point energy, spin–orbit coupling, a Hubbard U or long-range dispersion forces."}, "values": {"volume_Å3_per_atom": 15.18, "density_g_per_cm3": 4.32, "formation_energy_eV_per_atom": -3.005, "cohesive_energy_eV_per_atom": 4.33, "band_gap_eV": 3.72, "least_direct_gap_eV": 3.83, "magnetic_order": "antiferromagnetic", "net_spin_moment_μB_per_formula_unit": 0.0, "largest_atomic_spin_moment_μB": 4.22}, "structure": {"cell": {"a": 4.234}, "sites": [["Rb", "1a", 0, 0, 0], ["Mn", "1b", 0.5, 0.5, 0.5], ["F", "3c", 0, 0.5, 0.5]], "relaxed_in": "r²SCAN", "starting_structure": "a calculated one from the Materials Project", "before_relaxation": {"space_group": "Pm-3m", "cell": {"a": 4.232}, "sites": [["Rb", "1a", 0, 0, 0], ["Mn", "1b", 0.5, 0.5, 0.5], ["F", "3c", 0, 0.5, 0.5]]}}, "notes_on_the_results": {"notes": ["Relaxed RbMnF₃: space group Pm-3m, 5 atoms in the primitive cell, 15.18 Å³ per atom, 4.32 g/cm³", "Neighbours: Rb has 12 F at 2.99 Å [RbF₁₂ cuboctahedron]. Mn has 6 F at 2.12 Å [MnF₆ octahedron]. F has 2 Mn at 2.12 Å (180° apart) and 4 Rb at 2.99 Å. The shortest Rb–Mn distance is 3.67 Å.", "Formation energy: −3.005 eV per atom, from bcc Rb (space group Im-3m), antiferromagnetic δ-Mn (space group Im-3m, lower in r²SCAN than its usual form) and F₂ molecules.", "Magnetism: antiferromagnetic, with no net moment. Spins are opposed in all of the Mn–Mn pairs at 4.23 Å and in none at 5.99 Å. The spins form alternating (111) layers, 2.4 Å apart. The pairs that F bridges at over 140° are Mn–F–Mn at 4.23 Å (180°), all opposed. The moments within atomic spheres, whose radii are about 0.4 of each atom's shortest bond and so grow with it, are Mn ±4.22 μB.", "This is the lowest state found from four collinear starts. On the structure relaxed from parallel spins, rougher runs with fewer k-points give the states these energies in meV per Mn, by the share of Mn–Mn pairs that are opposed: this order (all at 4.23 Å), −46; 2/3 at 4.23 Å, −32; 1/3 at 4.23 Å, −16.4; parallel, 0. With the full k-points, and relaxed only where that promised a gain, this state lies 46 meV per Mn below parallel spins. This order promised next to none, so its structure is the one to which the parallel start relaxed.", "Band gap (r²SCAN): 3.72 eV, indirect. The least direct gap is 3.83 eV. That is in the zone of the magnetic cell, which is twice as large as the crystal's primitive cell and folds its bands."]}, "run_times": {"this_calculation": ["r²SCAN single point, 9 runs (spin-polarised): from 3 s (5 atoms, 108 k-points) to 10 s (10 atoms, 7×7×7 k-mesh) on 4 vCPUs, summing to 49 s.", "r²SCAN relaxation (5 atoms, 108 k-points, spin-polarised, 6 steps): 11 s on 4 vCPUs (AMD EPYC).", "r²SCAN single point with band energies, 2 runs (10 atoms, 7×7×7 k-mesh, spin-polarised): 11 s (bands at 12 k-points) and 25 s (bands at 33 k-points) on 4 vCPUs.", "Together these used 6.4 vCPU-minutes."]}}